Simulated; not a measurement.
{"formula": "BaNb2O4", "space_group": "Pbcm", "property": "point defect", "of": {"defect": "O vacancy", "site": ["O", "4d", 0.4815, 0.6519, 0.25]}, "method": {"name": "DD-RSH-CAM supercell at one k-point, with the atoms held where r²SCAN left them after a search in PBEsol, and corrected for its size", "program": "VASP 6.6.1, with our DFT code for the band gap and the permittivities, and pydefect 0.10.1 for the correction", "known_error": "Seven anion vacancies' levels were 0.2 eV from measured ones on average."}, "notes": ["Charges from +2 to −2 were calculated, in a supercell of 112 atoms whose images lie 11.8 Å apart. There, at one mean-value k-point, away from Γ, VASP relaxed twelve defect structures with PBEsol, and then, with r²SCAN, the best at each charge that the defect held. A relaxation stops, often at its first step in the second functional, once it is predicted to gain under 4 meV more in the first or 8 meV in the second, and that gain is counted. One that runs out of steps may have up to 50 meV left. The size correction (after Kumagai and Oba) uses a static permittivity of 10.6 to 15.6 by axis. Of three sites it is on the one that is lowest at a charge of 0, by 0.05 and 0.26 eV in PBEsol. Its other charges were started only there, and on another site its levels may differ."], "structure": {"cell": {"a": 5.12, "b": 13.248, "c": 5.907}, "sites": [["Ba", "4d", 0.2085, 0.0038, 0.25], ["Nb", "4c", 0.3481, 0.25, 0], ["Nb", "4d", 0.1533, 0.748, 0.25], ["O", "4d", 0.4815, 0.6519, 0.25], ["O", "4d", 0.4882, 0.8451, 0.25], ["O", "8e", 0.0127, 0.1513, 0.5045]], "relaxed_in": "r²SCAN", "starting_structure": "a guess, made by putting other elements into another crystal's structure, and relaxing or resizing it with learned potentials"}, "values": {"host_band_gap_eV": 1.56, "stable_charges": [0, -1], "transition_levels": [{"charges": "0/-1", "above_valence_band_eV": 1.2, "below_conduction_band_eV": 0.36}]}, "ground_state": {"method": "r²SCAN", "program": "our DFT code", "energy_above_hull_meV_per_atom": 44, "magnetic_order": "none"}, "notes_on_the_results": {"notes": ["VASP then ran DD-RSH-CAM on two of the defect's structures and on the perfect cell, with the atoms held. Those are the states that were stable in r²SCAN or might become so, and the hybrid hasn't tested any other charge. The valence-band top is the perfect cell's highest level, moved by r²SCAN's step from its k-point to the true top, and the gap of 1.6 eV is DD-RSH-CAM's by our DFT code. DD-RSH-CAM's share of exact exchange falls from 100% at short range to 12% at long range, which is the inverse of the crystal's electronic permittivity, and is half way between at 0.4 Å. Where a band edge is made of d levels whose shell isn't full, DD-RSH-CAM's gap can be far too wide: by 1 to 3 eV in the monoxides from MnO to NiO (Liu et al., 2020, J. Phys.: Condens. Matter 32, 015502). In our tests it is 0.7 eV too wide in TiO₂, whose shell is empty, and in LiCoO₂, whose cobalt has no moment, it is 6.5 eV where HSE06 gives 4.2.", "As the Fermi level rises through the gap, the defect's charge goes from 0 to −1. (0/−1) lies 1.20 eV above the valence-band top and 0.36 eV below the conduction-band bottom. No positive state was found to be stable in the gap.", "Counting from the valence-band top, the study from r²SCAN's energies, in HSE06's gap of 1.5 eV, has (0/−1) at 0.98 eV. That puts (0/−1) 0.48 eV below HSE06's conduction-band bottom.", "At a charge of 0, its 3 nearest Nb (at first 2.11 to 2.15 Å away) move by under 0.05 Å on average, its nearest Ba (at first 2.52 Å away) moves by under 0.05 Å on average, and its nearest O (at first 2.56 Å away) moves by under 0.05 Å on average. At a charge of −1, with one unpaired electron and 48% of the atoms' spin on three Nb and one Ba, its 3 nearest Nb (at first 2.11 to 2.15 Å away) move by under 0.05 Å on average, its nearest Ba (at first 2.52 Å away) moves about 0.2 Å inwards, and its nearest O (at first 2.56 Å away) moves by under 0.05 Å on average.", "The remaining notes are on the crystal's structure and ground state.", "At its size, the gap in r²SCAN is typically 20 to 40% too narrow, by our tests, and can be under half the real one."]}, "run_times": {"this_property": ["Our DFT code, r²SCAN DFPT permittivity and Born charges with their ground state (28 atoms, 60 k-points, further k-points of its own for the field's response): 1.7 min on 16 vCPUs (Intel Xeon).", "Our DFT code, RPA@r²SCAN dielectric matrix at one q-point with its ground state (28 atoms, 2 k-points, 1,671 empty bands, 150 eV screening cutoff): 2.5 min on 16 vCPUs (Intel Xeon).", "Our DFT code, DD-RSH-CAM single point (28 atoms, 36 k-points): 2.4 min on 32 vCPUs (Intel Xeon).", "Our DFT code, DD-RSH-CAM's screened stand-in single point with band energies (28 atoms, 36 k-points, bands at 1 k-point): 3.9 min on 32 vCPUs (Intel Xeon).", "Our DFT code, r²SCAN single point (28 atoms, 24 k-points): 14 s on 4 vCPUs (Intel Xeon).", "Our DFT code, HSE06 single point with band energies (28 atoms, 36 k-points, bands at 1 k-point): 2.5 min on 32 vCPUs (Intel Xeon).", "Our DFT code, HSE06 single point (28 atoms, 36 k-points): 2.1 min on 32 vCPUs (Intel Xeon).", "Our DFT code, r²SCAN single point with band energies (28 atoms, 64 k-points, bands at 4 k-points): 37 s on 4 vCPUs (Intel Xeon).", "Our DFT code, r²SCAN DFPT Γ-point phonons, permittivity and Born charges with their ground state (28 atoms, 60 k-points, further k-points of its own for the field's response): 2.8 min on 16 vCPUs (AMD EPYC).", "pydefect, finite-size charge corrections, 11 runs: 2 to 3 s each on 4 vCPUs (AMD EPYC), summing to 26 s.", "Its runs, timed or not, include those on the perfect crystal, and the semilocal search for the defect's structures."]}}